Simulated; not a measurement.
{"formula": "TiTaCo", "space_group": "Fddd", "property": "orbital make-up of the electronic states", "method": {"name": "r²SCAN, with Löwdin's projections of the states", "program": "our DFT code", "known_error": "In our tests on 61 crystals, our DFT code and VASP agreed within 0.05 eV on a centre and 1 point on a share nine times in ten, but another choice of orbitals often changes a share by 10 to 60% of itself, and typically moves a centre by 0.1 eV, or by 0.3 for an early metal's d and 0.7 for a metal's p."}, "notes": ["Our DFT code projects the states on free atoms' orbitals, made orthogonal by Löwdin's method, and our own script averages over energy, so counts and shares are approximate.", "A shell's centre is the mean energy of the middle 80% of its filled states, over all its element's atoms, and its marks are the means around their 10% and 90% points. Its count includes its share of the bonds, so a formally empty shell has one too.", "Energies are from the Fermi level, and states are counted down to −12 eV, or −17 for Ti 3d and Ta 5d. A shell may have gaps between its marks, so its centre is a mean and needn't be a level. Weight in a distant band can pull a mark far out, and the centre too.", "Densities of states are of both spins, and are converged to about 5%, except beside narrow peaks and in dips. Those at the Fermi level are averaged over about 0.1 eV, so beside a steep edge they take in its tail.", "The rest of the states lies in shells that aren't named, such as most elements' outer s, or in no orbital, as between the atoms. Most metals' empty p shells aren't projected on, so their neighbours' counts and shares take in part of that weight.", "These states are calculated without spin–orbit coupling, which would split Ta 5d.", "The remaining notes are on the crystal's structure and ground state.", "r²SCAN puts the magnetic metals Cr, Fe and Co too low in energy beside many of their compounds, so one that has been made can seem unstable, most of all where that element is among its competing phases."], "caution": "The crystal's structure or ground state is in some doubt; see the notes after the results.", "values": {"filled_shells": {"Ti 3d": {"electrons_per_atom": 2.9, "centre_eV": -1.65, "lower_mark_eV": -3.8, "upper_mark_eV": -0.3}, "Ta 5d": {"electrons_per_atom": 4.1, "centre_eV": -2.13, "lower_mark_eV": -4.0, "upper_mark_eV": -0.4}, "Co 3d": {"electrons_per_atom": 7.9, "centre_eV": -2.14, "lower_mark_eV": -3.6, "upper_mark_eV": -0.8}}, "states_at_the_fermi_level_per_eV_per_atom": 0.96, "mean_states_per_eV_per_atom_in_ranges_from_the_fermi_level": {"−1.5 to 0 eV": 1.29, "−0.3 to 0 eV": 0.99, "0 to 0.3 eV": 1.07, "0 to 1.5 eV": 0.98}, "shares_at_the_fermi_level_percent": {"Ti 3d": 38, "Ta 5d": 27, "Co 3d": 20, "the rest": 14}, "states_at_the_fermi_level_per_eV_per_atom_of_its_element": {"Ti 3d": 1.1, "Ta 5d": 0.79, "Co 3d": 0.57}}, "structure": {"origin_choice": 2, "cell": {"a": 4.832, "b": 8.683, "c": 17.14}, "sites": [["Ti", "16g", 0.125, 0.125, 0.0436], ["Ta", "16f", 0.125, 0.4573, 0.125], ["Co", "16g", 0.125, 0.125, 0.5012]], "relaxed_in": "r²SCAN", "starting_structure": "a calculated one from the Alexandria database"}, "ground_state": {"method": "r²SCAN", "program": "our DFT code", "energy_above_hull_meV_per_atom": 123, "magnetic_order": "ferromagnetic", "kind_of_order_is_decided_in_this_method": false}, "notes_on_the_results": {"notes": ["Within 1.5 eV of the Fermi level the density of states, per eV and atom and averaged over about 0.1 eV, is highest (1.47) at the lower end of that range. Within 1.5 eV of the Fermi level it is lowest (0.73) at +1.15 eV.", "The remaining notes are on the crystal's structure and ground state.", "Another structure of this formula, one from Alexandria in space group Fmmm, lies 13 meV per atom below the crystal.", "The magnetic order is undecided, since the lowest states are too close to rank with confidence. DFT often gives a metal weak moments that the real one lacks, so this one's may not be real."]}, "run_times": {"this_property": ["Our DFT code, r²SCAN single point with density of states (12 atoms, 9×9×9 k-mesh, 16×16×16 k-mesh for the density of states, spin-polarised): 4.2 min on 16 vCPUs (Intel Xeon)."]}}